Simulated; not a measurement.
{"formula": "LaPdF6", "space_group": "P-1", "property": "infrared spectrum", "method": {"name": "r²SCAN, from the harmonic vibrations at Γ and the Born charges, with those charges from Berry phases, and with the electronic permittivity in HSE06", "program": "dft", "known_error": "In our tests of r²SCAN on 200 measured infrared and Raman lines of 41 crystals, half of the frequencies were within 1.6% and nine in ten within 7%, soft ones worst, but no intensity was compared with a measurement; none of those tests was on a magnet."}, "notes": ["In our tests HSE06's electronic permittivity was 5% below the measured one in MnO, and 7 to 25% below PBEsol+U's in four oxides.", "By symmetry, the optical modes are 9Ag, seen in Raman spectra alone; and 12Au, seen in infrared spectra alone.", "Only a few kinds of bond are examined in naming a mode's motion, so it may also stretch others.", "The lines are at their harmonic, transverse frequencies. Stability away from Γ wasn't calculated. Intensities are areas, averaged over directions and for a mole of the formula as it's written. A relative one has the largest as 100, and is null where symmetry forbids the line. Only the main shares of the kinetic energy are given.", "The remaining notes are on the crystal's structure and ground state.", "r²SCAN can choose the wrong magnetic order, or give one to a crystal that really has none."], "caution": "The crystal's structure or ground state is in some doubt; see the notes after the results.", "structure": {"cell": {"a": 4.288, "b": 4.801, "c": 5.583, "alpha": 80.09, "beta": 73.48, "gamma": 89.87}, "sites": [["La", "1a", 0, 0, 0], ["Pd", "1h", 0.5, 0.5, 0.5], ["F", "2i", 0.1421, 0.6061, 0.772], ["F", "2i", 0.2223, 0.1691, 0.5341], ["F", "2i", 0.4336, 0.7698, 0.1549]], "relaxed_in": "r²SCAN", "starting_structure": "a calculated one from the Alexandria database"}, "values": {"infrared_active_lines": 12, "strongest_line_cm-1": 507, "its_intensity_km_per_mol": 594, "total_intensity_km_per_mol": 2436, "highest_polar_longitudinal_frequency_cm-1": 607, "lines": [{"frequency_cm-1": 96, "symmetry": "Au", "relative_intensity": 16, "raman_active": false, "kinetic_energy": "La 56%, Pd 28%, F 16%"}, {"frequency_cm-1": 108, "symmetry": "Ag", "relative_intensity": null, "raman_active": true, "kinetic_energy": "F 100%", "motion": "turns PdF₆ groups"}, {"frequency_cm-1": 134, "symmetry": "Au", "relative_intensity": 31, "raman_active": false, "kinetic_energy": "La 56%, F 29%"}, {"frequency_cm-1": 156, "symmetry": "Au", "relative_intensity": 26, "raman_active": false, "kinetic_energy": "La 52%, F 28%, Pd 20%"}, {"frequency_cm-1": 160, "symmetry": "Ag", "relative_intensity": null, "raman_active": true, "kinetic_energy": "F 100%", "motion": "turns PdF₆ groups"}, {"frequency_cm-1": 184, "symmetry": "Au", "relative_intensity": 9, "raman_active": false, "kinetic_energy": "F 88%", "motion": "bends PdF₆ groups"}, {"frequency_cm-1": 196, "symmetry": "Au", "relative_intensity": 36, "raman_active": false, "kinetic_energy": "F 83%", "motion": "bends PdF₆ groups"}, {"frequency_cm-1": 216, "symmetry": "Ag", "relative_intensity": null, "raman_active": true, "kinetic_energy": "F 100%", "motion": "turns PdF₆ groups"}, {"frequency_cm-1": 231, "symmetry": "Ag", "relative_intensity": null, "raman_active": true, "kinetic_energy": "F 100%", "motion": "bends PdF₆ groups"}, {"frequency_cm-1": 238, "symmetry": "Au", "relative_intensity": 2, "raman_active": false, "kinetic_energy": "F 88%", "motion": "bends PdF₆ groups"}, {"frequency_cm-1": 246, "symmetry": "Au", "relative_intensity": 31, "raman_active": false, "kinetic_energy": "F 63%, Pd 36%", "motion": "bends PdF₆ groups"}, {"frequency_cm-1": 265, "symmetry": "Ag", "relative_intensity": null, "raman_active": true, "kinetic_energy": "F 100%", "motion": "bends PdF₆ groups"}, {"frequency_cm-1": 281, "symmetry": "Au", "relative_intensity": 4, "raman_active": false, "kinetic_energy": "F 89%", "motion": "bends PdF₆ groups"}, {"frequency_cm-1": 288, "symmetry": "Ag", "relative_intensity": null, "raman_active": true, "kinetic_energy": "F 100%", "motion": "bends PdF₆ groups"}, {"frequency_cm-1": 303, "symmetry": "Au", "relative_intensity": 41, "raman_active": false, "kinetic_energy": "F 83%, Pd 17%", "motion": "bends PdF₆ groups"}, {"frequency_cm-1": 317, "symmetry": "Au", "relative_intensity": 54, "raman_active": false, "kinetic_energy": "F 96%", "motion": "bends PdF₆ groups"}, {"frequency_cm-1": 389, "symmetry": "Ag", "relative_intensity": null, "raman_active": true, "kinetic_energy": "F 100%", "motion": "stretches Pd–F antisymmetrically"}, {"frequency_cm-1": 463, "symmetry": "Ag", "relative_intensity": null, "raman_active": true, "kinetic_energy": "F 100%", "motion": "stretches Pd–F antisymmetrically"}, {"frequency_cm-1": 507, "symmetry": "Au", "relative_intensity": 100, "raman_active": false, "kinetic_energy": "F 71%, Pd 29%", "motion": "stretches Pd–F antisymmetrically"}, {"frequency_cm-1": 546, "symmetry": "Au", "relative_intensity": 59, "raman_active": false, "kinetic_energy": "F 71%, Pd 29%", "motion": "stretches Pd–F antisymmetrically"}, {"frequency_cm-1": 552, "symmetry": "Ag", "relative_intensity": null, "raman_active": true, "kinetic_energy": "F 100%", "motion": "stretches Pd–F"}]}, "ground_state": {"method": "r²SCAN", "program": "dft", "energy_above_hull_meV_per_atom": 75, "magnetic_order": "antiferromagnetic"}, "notes_on_the_results": {"notes": ["The Born charges, as means over directions and each element's atoms, are 4.41 for La, 2.84 for Pd and −1.21 for F. A line's dipole needn't follow from the mean Born charges, since their principal values run from 2.22 to 3.59 for Pd and from −2.30 to −0.48 for F.", "The remaining notes are on the crystal's structure and ground state.", "The crystal's relaxation moved far from the starting structure.", "Without a U, the gap in r²SCAN of a compound with moments on an open d shell can be several times too narrow."]}, "run_times": {"this_property": ["r²SCAN finite-difference Γ-point phonons with their ground state (16 atoms, 80 k-points, spin-polarised): 6.5 min on 16 vCPUs (Intel Xeon).", "r²SCAN single point with Berry-phase polarisation, 25 runs (16 atoms, 126 k-points, spin-polarised): 11 to 46 s each on 16 vCPUs, summing to 13 min.", "HSE06 single point (16 atoms, 24 k-points, spin-polarised): 56 s on 16 vCPUs (Intel Xeon).", "HSE06 DFPT permittivity and Born charges with their ground state (16 atoms, 24 k-points, further k-points of its own for the field's response, spin-polarised): 4.6 min on 32 vCPUs (Intel Xeon).", "Together these used 7.9 vCPU-hours."]}}